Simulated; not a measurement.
{"formula": "Y3ScC2S2", "space_group": "P3m1", "property": "Bader charges", "method": {"name": "r²SCAN, with Bader's analysis of the density", "program": "our DFT code", "known_error": "In our tests on over 100 crystals, our DFT code's and VASP's mean charges of an element differed by 0.01 e in the median, and by about 0.3 e at most, in perchlorates, where our DFT code's match a calculation with all the electrons."}, "notes": ["Sites are numbered by element in the order of the structure's list, and are given only where an element's atoms differ by 0.05 e or more.", "A Bader charge is not an oxidation state: in a salt it's usually smaller, and in an alloy it also counts how the atoms share the space.", "Our own script averages the atoms' charges, and gives any maximum of the density on a bond between two like atoms of a non-metal or metalloid to those atoms."], "caution": "The crystal's structure or ground state is in some doubt; see the notes after the results.", "values": {"mean_charges_e": {"Y": 1.87, "Sc": 1.8, "C": -2.25, "S": -1.44}, "charges_of_unlike_sites_e": {"C1": -2.28, "C2": -2.23}, "mean_basin_volumes_Å3": {"Y": 14.1, "Sc": 10.4, "C": 20.3, "S": 26.3}}, "structure": {"cell": {"a": 3.648, "c": 12.659}, "sites": [["Y", "1a", 0, 0, 0], ["Y", "1a", 0, 0, 0.2998], ["Y", "1b", "1/3", "2/3", 0.5133], ["Sc", "1b", "1/3", "2/3", 0.7992], ["C", "1c", "2/3", "1/3", 0.4068], ["C", "1c", "2/3", "1/3", 0.8945], ["S", "1a", 0, 0, 0.6643], ["S", "1b", "1/3", "2/3", 0.1502]], "relaxed_in": "r²SCAN", "starting_structure": "a calculated one from the Open Quantum Materials Database"}, "ground_state": {"method": "r²SCAN", "program": "our DFT code", "energy_above_hull_meV_per_atom": 49, "magnetic_order": "none"}, "notes_on_the_results": {"notes": ["The remaining notes are on the crystal's structure and ground state.", "In r²SCAN, a gap as narrow as this crystal's is often half the real one, or less."]}, "run_times": {"this_property": ["Our DFT code, r²SCAN single point with Bader charges (8 atoms, 300 k-points): 8 s on 4 vCPUs (AMD EPYC)."]}}